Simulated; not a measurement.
{"formula": "BaClF", "space_group": "P4/nmm", "property": "relaxed structure and ground state", "method": {"name": "r²SCAN0", "program": "dft", "in_general": "The crystal is relaxed with density functional theory in a plane-wave PAW code, using r²SCAN0, a hybrid of r²SCAN with a quarter of exact exchange, with spin. DFT starts from a learned potential's guess (PET-MAD or PET-OMat) where that lies near the starting structure, and from the starting structure too where the guess goes far. A few collinear magnetic orders are tried wherever a moment survives, and the relaxation keeps the starting symmetry unless such an order lowers it. All this is at 0 K, for perfectly ordered crystals, without zero-point energy, spin–orbit coupling, a Hubbard U or long-range dispersion forces. Here r²SCAN relaxes each crystal first and searches its magnetic orders. r²SCAN0 then relaxes it again on a coarser k-mesh, and its energy is corrected to the usual mesh by the change that r²SCAN shows between the two. In HSE06, where we tested it, that leaves an error of about 2 meV per atom in an insulator, and up to 20 in a metal. Where both functionals give a crystal no moments and a gap of over 0.15 eV, and r²SCAN shows that the coarser mesh displaces its structure, that is corrected in the same way."}, "values": {"volume_Å3_per_atom": 23.22, "density_g_per_cm3": 4.57, "formation_energy_eV_per_atom": -3.718, "band_gap_eV": 7.88, "least_direct_gap_eV": 7.88, "magnetic_order": "none"}, "structure": {"origin_choice": 2, "cell": {"a": 4.394, "c": 7.219}, "sites": [["Ba", "2c", 0.25, 0.25, 0.2034], ["Cl", "2c", 0.25, 0.25, 0.6495], ["F", "2a", 0.75, 0.25, 0]], "relaxed_in": "r²SCAN0", "starting_structure": "a measured one from the Crystallography Open Database", "before_relaxation": {"space_group": "P4/nmm", "origin_choice": 2, "cell": {"a": 4.394, "c": 7.225}, "sites": [["Ba", "2c", 0.25, 0.25, 0.2049], ["Cl", "2c", 0.25, 0.25, 0.6472], ["F", "2a", 0.75, 0.25, 0]]}}, "measured": ["Measured at an unlisted temperature: a = 4.394 Å and c = 7.225 Å (Sauvage, Acta Crystallographica B, 1974; COD 9013891). The relaxed volume is 0.1% smaller. In the measured cell, the relaxed fractional coordinates put every atom within 0.02 Å of its measured place."], "notes_on_the_results": {"notes": ["Relaxed BaClF: space group P4/nmm, 6 atoms in the primitive cell, 23.22 Å³ per atom, 4.57 g/cm³", "Neighbours: Ba has 4 F at 2.64 Å and 5 Cl (1 at 3.22 and 4 at 3.28 Å) [1 more Cl at 4.00 Å]. Cl has 5 Ba (1 at 3.22 and 4 at 3.28 Å). F has 4 Ba at 2.64 Å.", "Formation energy: −3.718 eV per atom, from bcc Ba (space group Im-3m), Cl₂ molecules and F₂ molecules.", "Magnetism: no moments.", "r²SCAN had relaxed the crystal to 23.42 Å³ per atom.", "Band gap (r²SCAN0): 7.88 eV, direct, at Γ. On this structure r²SCAN's gap is 5.95 eV, and direct."]}, "run_times": {"this_calculation": ["r²SCAN single point, 4 runs (6 atoms): from 2 s (32 k-points) to 6 s (64 k-points, spin-polarised) on 4 vCPUs (AMD EPYC), summing to 14 s.", "r²SCAN relaxation (6 atoms, 64 k-points, 5 steps): 10 s on 4 vCPUs (AMD EPYC).", "r²SCAN0 relaxation (6 atoms, 32 k-points, 5 steps): 26 s on 16 vCPUs (AMD EPYC).", "r²SCAN single point with band energies, 2 runs (6 atoms, 64 k-points): 3 s (bands at 3 k-points) and 4 s (bands at 63 k-points) on 4 vCPUs.", "r²SCAN0 single point (6 atoms, 75 k-points): 6 s on 16 vCPUs (AMD EPYC).", "Together these used 11 vCPU-minutes."]}}